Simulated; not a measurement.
{"formula": "La4Sb3", "space_group": "I-43d", "property": "orbital make-up of the electronic states", "method": {"name": "r²SCAN+rVV10, with Löwdin's projections of the states", "program": "our DFT code", "known_error": "In our tests on 61 crystals, our DFT code and VASP agreed within 0.05 eV on a centre and 1 point on a share nine times in ten, but another choice of orbitals often changes a share by 10 to 60% of itself, and typically moves a centre by 0.1 eV, or by 0.3 for an early metal's d and 0.7 for a metal's p."}, "notes": ["Our DFT code projects the states on free atoms' orbitals, made orthogonal by Löwdin's method, and our own script averages over energy, so counts and shares are approximate.", "A shell's centre is the mean energy of the middle 80% of its filled states, over all its element's atoms, and its marks are the means around their 10% and 90% points. Its count includes its share of the bonds, so a formally empty shell has one too.", "Energies are from the Fermi level, and states are counted down to −12 eV, or −17 for La 5d, Sb 5s and Sb 5p. A shell may have gaps between its marks, so its centre is a mean and needn't be a level. Weight in a distant band can pull a mark far out, and the centre too.", "Densities of states are of both spins, and are converged to about 5%, except beside narrow peaks and in dips. Those at the Fermi level are averaged over about 0.1 eV, so beside a steep edge they take in its tail.", "The rest of the states lies in shells that aren't named, such as most elements' outer s, or in no orbital, as between the atoms. Most metals' empty p shells aren't projected on, so their neighbours' counts and shares take in part of that weight.", "The d shell of La is wide enough to take in part of the neighbours' states, so its weight in the filled states and at the Fermi level can be too high.", "The f shell of La is empty in the free atom, so its count is mixed in from other states, and its weight in the filled states and at the Fermi level depends much on the projection.", "These states are calculated without spin–orbit coupling, which would split Sb 5p."], "values": {"filled_shells": {"La 5d": {"electrons_per_atom": 2.2, "centre_eV": -2.05, "lower_mark_eV": null, "upper_mark_eV": -0.1}, "La 4f": {"electrons_per_atom": 0.1, "centre_eV": -1.72, "lower_mark_eV": -4.2, "upper_mark_eV": -0.1}, "Sb 5s": {"electrons_per_atom": 1.5, "centre_eV": -9.27, "lower_mark_eV": -9.5, "upper_mark_eV": -8.9}, "Sb 5p": {"electrons_per_atom": 3.6, "centre_eV": -2.55, "lower_mark_eV": -3.6, "upper_mark_eV": -1.7}}, "states_at_the_fermi_level_per_eV_per_atom": 1.14, "mean_states_per_eV_per_atom_in_ranges_from_the_fermi_level": {"−1.5 to 0 eV": 0.31, "−0.3 to 0 eV": 1.22, "0 to 0.3 eV": 0.96, "0 to 1.5 eV": 1.22}, "shares_at_the_fermi_level_percent": {"La 5d": 79, "La 4f": 8, "Sb 5p": 7, "the rest": 6}, "states_at_the_fermi_level_per_eV_per_atom_of_its_element": {"La 5d": 1.58, "La 4f": 0.16, "Sb 5s": 0.01, "Sb 5p": 0.17}}, "structure": {"cell": {"a": 9.675}, "sites": [["La", "16c", 0.0708, 0.0708, 0.0708], ["Sb", "12a", 0.375, 0, 0.25]], "relaxed_in": "r²SCAN+rVV10", "starting_structure": "a measured one from the Crystallography Open Database"}, "ground_state": {"method": "r²SCAN+rVV10", "program": "our DFT code", "energy_above_hull_meV_per_atom": 0, "magnetic_order": "none"}, "notes_on_the_results": {"notes": ["Part of La 5d lies far down, among the s bands, which pull its lower mark down to −6.4 eV, so that isn't given as a value.", "Within 1.5 eV of the Fermi level the density of states, per eV and atom and averaged over about 0.1 eV, is highest (3.38) at the upper end of that range. Unaveraged, it is under 0.002, as in a gap or a very light band, from about −1.08 to −0.58 eV."]}, "run_times": {"this_property": ["Our DFT code, r²SCAN+rVV10 single point with density of states (14 atoms, 5×5×5 k-mesh, 10×10×10 k-mesh for the density of states): 46 s on 16 vCPUs (AMD EPYC)."]}}